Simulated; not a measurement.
{"formula": "C10H12ClCuNO4", "space_group": "P-1", "property": "relaxed structure and formation energy", "method": {"name": "r²SCAN+rVV10", "program": "dft", "known_error": "On molecular and organic crystals with hydrogen in our tests, none with a Hubbard U, it put 14 formation energies 0.1 eV per atom below their measured enthalpies, and made volumes 5% too small, on average. Its competing phases and elements may have used any of our builds. Put on one zero, their energies agreed within 0.13 meV per atom in nine of ten, but about one magnetic run in fifty ended in another state."}, "notes": ["The hull is built from a list of measured and predicted phases of these elements, in the same method. Most of those were relaxed by a learned potential and then loosely by DFT, which in a few left the potential's cell as it was.", "In our tests the cohesive energies of 22 transition metals missed by 0.4 eV per atom on average, and a compound carries its elements' errors in proportion.", "The formation energy leaves out zero-point energy, which matters with so much hydrogen.", "The cohesive energy is relative to free atoms, and not to free molecules.", "An organic compound can lie far above the hull and still keep, since its bonds change only over high barriers.", "The groups are judged by their atoms' distances, and leave out bonds to metals.", "A label such as H1 counts that element's sites, in the structure's order.", "The formation energy is relative to N₂ molecules, H₂ molecules, fcc Cu, graphite, O₂ molecules and Cl₂ molecules.", "Our list of phases has no other structure of this formula, so none was compared.", "r²SCAN binds monovalent Cu in oxides too weakly against divalent Cu and the metal, by about 0.1 eV for each Cu atom in our test against measurement. So it makes Cu₂O unstable against CuO and Cu, though the real one is stable.", "Without a U, the gap in r²SCAN+rVV10 of a compound with moments on an open d shell can be several times too narrow.", "r²SCAN+rVV10 can choose the wrong magnetic order, or give one to a crystal that really has none."], "caution": "Some of these results are doubtful; see the notes after them.", "values": {"formation_energy_eV_per_atom": -0.369, "energy_above_hull_meV_per_atom": 219, "cohesive_energy_eV_per_atom": 4.74, "band_gap_eV": 1.57, "gap_is_direct": false, "least_direct_gap_eV": 1.59, "density_g_per_cm3": 1.86, "volume_Å3_per_atom": 9.53, "magnetic_order": "antiferromagnetic", "kind_of_order_is_decided_in_this_method": true, "net_moment_μB_per_formula_unit": 0.0, "covalent_groups_of_non_metals_per_formula_unit": {"C6H6ClN": 1, "C2H3O2": 2}, "dimensions_of_bonding": 0, "is_polar": false, "nearest_neighbours_Å": {"H–C": 1.08, "C–O": 1.26, "N–C": 1.34, "C–Cl": 1.81, "Cu–O": 1.96}, "neighbours": {"N": "2 C at 1.34 Å (118° apart) and 1 Cu at 2.23 Å", "H1, H2, H3, H4, H5, H6, H7, H8, H9, H10, H11 and H12": "1 C at 1.08 to 1.09 Å", "Cu": "4 O at 1.96 to 1.99 Å, 1 N at 2.23 Å and 1 Cu at 2.55 Å", "C1": "1 N at 1.34 Å and 2 C at 1.39 and 1.49 Å", "C2, C7 and C9": "1 H at 1.08 Å and 2 C at 1.38 to 1.39 Å (C–C–C 118 to 119°)", "C3": "2 H at 1.08 and 1.09 Å (111° apart), 1 C at 1.49 Å and 1 Cl at 1.81 Å (C–C–Cl 111°)", "C4 and C6": "2 O at 1.26 to 1.27 Å (125 to 126° apart) and 1 C at 1.50 Å", "C5 and C10": "3 H at 1.09 Å and 1 C at 1.50 Å", "C8": "1 H at 1.08 Å, 1 N at 1.34 Å and 1 C at 1.38 Å (N–C–C 123°)", "O1, O2, O3 and O4": "1 C at 1.26 to 1.27 Å and 1 Cu at 1.96 to 1.99 Å (C–O–Cu 117 to 126°)", "Cl": "1 C at 1.81 Å"}, "lowest_mixture_of_other_formulas": [{"formula": "H2O", "space_group": "R-3", "share_of_atoms": 0.414, "formation_energy_eV_per_atom": -1.067, "structure_is_from": "the Materials Project"}, {"formula": "C", "share_of_atoms": 0.345}, {"formula": "NH4Cl", "space_group": "P-43m", "share_of_atoms": 0.207, "formation_energy_eV_per_atom": -0.706, "structure_is_from": "the Materials Project"}, {"formula": "Cu", "share_of_atoms": 0.035}], "energy_above_that_mixture_meV_per_atom": 219}, "structure": {"cell": {"a": 7.578, "b": 7.708, "c": 10.888, "alpha": 98.07, "beta": 115.37, "gamma": 98.76}, "sites": [["N", "2i", 0.1002, 0.1277, 0.2363], ["H", "2i", -0.0173, 0.2944, 0.9486], ["H", "2i", 0.2776, 0.522, 0.5673], ["H", "2i", 0.2572, 0.867, 0.8367], ["H", "2i", 0.3179, 0.8331, 1.0082], ["H", "2i", 0.1765, 0.4889, 0.3836], ["H", "2i", 0.3243, 0.2599, -0.0065], ["H", "2i", 0.4136, 0.6387, 0.4915], ["H", "2i", 0.3647, 0.0594, 0.3517], ["H", "2i", 0.3357, 0.7361, 0.2453], ["H", "2i", 0.476, 0.8546, 0.7938], ["H", "2i", 0.5589, 0.45, 0.7238], ["H", "2i", 0.4222, 0.6356, 0.1291], ["Cu", "2i", 0.0169, 0.0356, 0.3941], ["C", "2i", -0.0042, 0.1933, 0.1261], ["C", "2i", 0.0721, 0.2426, 0.0369], ["C", "2i", 0.2096, 0.7905, 0.898], ["C", "2i", 0.1642, 0.74, 0.4848], ["C", "2i", 0.2653, 0.5873, 0.483], ["C", "2i", 0.3459, 0.2025, 0.6717], ["C", "2i", 0.2631, 0.224, 0.0626], ["C", "2i", 0.2851, 0.1118, 0.2611], ["C", "2i", 0.3724, 0.1588, 0.1781], ["C", "2i", 0.5493, 0.3282, 0.7629], ["O", "2i", 0.1142, 0.7717, 0.5812], ["O", "2i", 0.137, 0.8274, 0.3907], ["O", "2i", 0.2533, 0.1263, 0.7301], ["O", "2i", 0.2827, 0.1817, 0.5416], ["Cl", "2i", 0.2114, 0.558, 0.8432]], "relaxed_in": "r²SCAN+rVV10", "before_relaxation": {"source": "a measured one from the Crystallography Open Database", "space_group": "P-1", "cell": {"a": 7.859, "b": 7.959, "c": 10.734, "alpha": 100.46, "beta": 110.41, "gamma": 94.2}, "sites": [["N", "2i", 0.1345, 0.134, 0.2462], ["H", "2i", 0.0619, 0.2809, 0.9761], ["H", "2i", 0.1954, 0.4917, 0.4902], ["H", "2i", 0.1981, 0.8599, 0.8387], ["H", "2i", 0.2261, 0.8478, 0.9888], ["H", "2i", 0.2279, 0.537, 0.3633], ["H", "2i", 0.372, 0.2725, 0.0297], ["H", "2i", 0.3771, 0.6072, 0.5097], ["H", "2i", 0.3788, 0.0878, 0.3509], ["H", "2i", 0.4212, 0.7585, 0.2625], ["H", "2i", 0.4694, 0.828, 0.7787], ["H", "2i", 0.4766, 0.3998, 0.7589], ["H", "2i", 0.4959, 0.7293, 0.1438], ["Cu", "2i", 0.0328, 0.0418, 0.3966], ["C", "2i", 0.0439, 0.1927, 0.1357], ["C", "2i", 0.1293, 0.2429, 0.0532], ["C", "2i", 0.1554, 0.7959, 0.8936], ["C", "2i", 0.1582, 0.7378, 0.473], ["C", "2i", 0.2477, 0.5791, 0.4577], ["C", "2i", 0.3014, 0.173, 0.6705], ["C", "2i", 0.3126, 0.2373, 0.0839], ["C", "2i", 0.3136, 0.1281, 0.2745], ["C", "2i", 0.4059, 0.1781, 0.1972], ["C", "2i", 0.4816, 0.2811, 0.7643], ["O", "2i", 0.0984, 0.7664, 0.5675], ["O", "2i", 0.1491, 0.8325, 0.389], ["O", "2i", 0.2053, 0.0988, 0.7225], ["O", "2i", 0.2596, 0.166, 0.5456], ["Cl", "2i", 0.1909, 0.5774, 0.8569]]}}, "measured": ["The calculation began from the structure of COD 2214810 (Zhang et al., Acta Crystallographica E, 2007, doi:10.1107/S1600536807032321)."], "notes_on_the_results": {"notes": ["DFT reaches this structure both by itself and after a learned potential has taken the relaxation's first steps. No distortion of lower symmetry was looked for, except any that an order of spins or orbitals brings, so the crystal may be unstable against one.", "Some of its opposed spins lie within one molecule or ion, so they may only be paired there, with no long-range order.", "The crystal's relaxation moved far from the starting structure.", "Its volume ends 10% smaller than in the measured structure from which it began. The calculation leaves out thermal and zero-point expansion.", "The strongest bonds, judged by their lengths, form separate Cu₂C₂₀O₈N₂H₂₄Cl₂ groups, and the shortest contact between those is H–H at 1.92 Å. Between atoms other than H it is C–O at 3.29 Å.", "The band gap is indirect, from the zone-boundary point k = (0, 0, 0.5) to the zone-boundary point k = (0.5, −0.5, 0). The least direct gap lies at the zone-boundary point k = (0.5, −0.5, 0). Here k is in the reciprocal axes of the conventional cell."]}, "run_times": {"relaxation_and_ground_state": ["The learned potential PET-MAD, first guess at the structure, which DFT may not use (58 atoms): 47 s on 4 vCPUs (AMD EPYC).", "r²SCAN+rVV10 single point, 31 runs: from 13 s (58 atoms, 12 k-points, light settings) to 68 s (58 atoms, 40 k-points, spin-polarised, light settings) on 16 vCPUs (Intel Xeon), summing to 14 min.", "r²SCAN+rVV10 relaxation, 9 runs (spin-polarised): from 20 s (58 atoms, 12 k-points, 2 steps) to 3.0 min (58 atoms, 18 k-points, 11 steps) on 16 vCPUs (Intel Xeon), summing to 15 min.", "r²SCAN+rVV10 single point with band energies, 2 runs (58 atoms, 75 k-points, spin-polarised): 3.2 min (bands at 30 k-points) and 3.7 min (bands at 108 k-points) on 16 vCPUs (Intel Xeon).", "Together these used 9.8 vCPU-hours."]}}